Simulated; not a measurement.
{"formula": "RbSF5", "space_group": "Pnma", "property": "lattice thermal conductivity", "of": {"temperature_K": 600}, "method": {"name": "the phonons' Boltzmann equation with three-phonon, four-phonon and isotope scattering, and wave-like tunnelling between branches, on forces from r²SCAN", "program": "The DFT code, phono3py 4.13 and FourPhonon 1.3, with our own scripts for the force constants", "known_error": "In our tests near 300 K, some in PBEsol, crystals that were too anharmonic for this method or had imaginary modes came out at 0.3 to 4 times the measured value."}, "notes": ["An element's sites are numbered in the order in which the structure lists them.", "Wavevectors q are in the reciprocal axes of the conventional cell.", "The remaining notes are on the crystal's structure and ground state.", "The gap of a halide in r²SCAN is typically 25 to 35% too narrow, by our tests."], "caution": "Some of these results are doubtful; see the notes after them.", "values": {"conductivity_W_per_m_K": null}, "structure": {"cell": {"a": 9.845, "b": 6.105, "c": 7.652}, "sites": [["Rb", "4c", 0.1581, 0.25, 0.1515], ["S", "4c", 0.0951, 0.25, 0.651], ["F", "4c", 0.2508, 0.25, 0.7138], ["F", "8d", 0.0746, 0.0447, 0.8123], ["F", "8d", 0.1469, 0.0508, 0.5029]], "relaxed_in": "r²SCAN", "starting_structure": "a measured one from the Crystallography Open Database"}, "ground_state": {"method": "r²SCAN", "program": "dft", "energy_above_hull_meV_per_atom": 0, "magnetic_order": "none"}, "notes_on_the_results": {"notes": ["The conductivity isn't settled, since at 600 K the calculated widths of its phonons are on average 41.5% of their frequencies, counting none as over 100%, and we trust this perturbation theory only up to 8%. Without four-phonon scattering, whose calculated rates are unsure once they are so high, the mean width would be 12.1%. The fitted force constants give no imaginary phonon.", "The solution itself came to 0.76 W/(m K), as a mean over directions. That and the figures below may be far off, and count as no values. In our tests, crystals that were too anharmonic mostly came out at 0.4 to 0.9 times their measured conductivities, but CuI at 4 times. The force constants were fitted to the forces in 50 randomly displaced supercells, with Born charges found by perturbation theory with r²SCAN.", "By direction, the solution came to 0.59 W/(m K) along a, 0.88 along b and 0.80 along c.", "The heat capacity is 2.38 MJ/(m³ K). In displacements as large as classical thermal motion's, the cubic forces are 24% of the harmonic ones. The strongest bonds set that figure, which says little of a loosely held atom. Over all the modes, most of which carry little heat, the phonons' widths are on average 41.5% of their frequencies, and would be 12.1% without four-phonon scattering. Four-phonon collisions make 54% of the scattering of those that carry the heat.", "Half of the heat is carried by phonons below 36 cm⁻¹, and nine tenths below 617, in a spectrum that reaches 782 and whose widest gap runs from 125 to 220. Half is carried by free paths of over 0.85 nm, in modes that hold 1.2% of the heat capacity. Half is carried by phonons that are faster than 1.7 km/s, and half by those that live longer than 0.33 ps. These medians follow whichever modes still carry the heat, so more scattering can raise them.", "By frequency, in steps of 100 cm⁻¹ from zero, the shares of the heat are 62, 1, 1, 1, 1, 13 and 20%, with 1% above 700. By branch, counted from the lowest at each wavevector, the first 6 carry 21, 13, 12, 5, 1 and 1%, and the other 78 together 46%.", "These are the 8 modes with the largest shares of the heat on this mesh of 175 wavevectors, each with its number of equivalent wavevectors, its frequency, speed and lifetime, and their joint share: branch 80 at q = (1/5, 1/7, 0), ×4, 614 cm⁻¹, 11 km/s, 0.28 ps, 6.2%; branch 1 at q = (1/5, 1/7, 0), ×4, 8 cm⁻¹, 1.4 km/s, 7.1 ps, 4.1%; branch 3 at q = (1/5, 0, 0), ×2, 16 cm⁻¹, 2.3 km/s, 3.7 ps, 2.9%; branch 1 at q = (0, 1/7, 0), ×2, 12 cm⁻¹, 1.5 km/s, 5.7 ps, 2.4%; branch 3 at q = (0, 0, 1/5), ×2, 30 cm⁻¹, 2.9 km/s, 1.1 ps, 2.0%; branch 1 at q = (1/5, 1/7, 1/5), ×8, 15 cm⁻¹, 1.4 km/s, 1.8 ps, 2.0%; branch 1 at q = (1/5, 0, 0), ×2, 8 cm⁻¹, 1.1 km/s, 9.2 ps, 1.8%; branch 2 at q = (1/5, 1/7, 0), ×4, 14 cm⁻¹, 1.4 km/s, 3.1 ps, 1.8%. The modes nearest Γ also stand for the longer waves that the mesh misses, so their shares, and those of the lowest frequencies, depend on the mesh. The four-phonon rates are sampled at random, so the lifetime and share of a mode that is scattered mostly that way can be far off.", "It would be 26% higher without four-phonon scattering, the same with one isotope of each element, and the same by relaxation times. Tunnelling between modes gives 87% of it, or 0.65 W/(m K), which is left out of the shares of the heat above. In grains of 100 nm, whose walls scatter every phonon, it is 0.75 W/(m K), or 99% as much. That includes 0.65 W/(m K) of tunnelling, which was calculated again with the walls' scattering added to the modes' widths. Of the heat in those grains, tunnelling aside, half is carried below 37 cm⁻¹ and nine tenths below 617, and the lowest three branches carry 46%. With tunnelling, the conductivity within such a grain is 0.59 W/(m K) along a, 0.88 along b and 0.80 along c. Tunnelling isn't calculated again for the mean values without four-phonon scattering and with one isotope of each element, but is held at 0.65 W/(m K).", "By the fitted force constants, the lowest optical mode at Γ is 32 cm⁻¹, moving the atoms mostly along c, with 54% of its kinetic energy on Rb, 33% on F (15% on F2 and 13% on F3) and 14% on S; and the lowest mode of the waves that double the cell, at q = (1/2, 0, 0), is 19 cm⁻¹, moving the atoms mostly along c, with 43% of its kinetic energy on Rb, 42% on F (19% on F2 and 16% on F3) and 15% on S. Under 40 cm⁻¹ the fit can be off by tens of cm⁻¹, and can hide a weak instability. A mode can be low because its atoms are heavy, so these shares needn't show which atom is held most loosely.", "At 600 K its phonons are strongly damped. Heat then also shifts their frequencies, which is left out, and can change the value by a third or more.", "A separate calculation of its harmonic spectrum, by frozen waves, found no imaginary mode at its own wavevectors."]}, "run_times": {"this_property": ["Drawing of randomly displaced supercells: 3 s on 4 vCPUs (AMD EPYC).", "r²SCAN single point, 50 runs: from 9 s (84 atoms, 4 k-points) to 31 s (140 atoms, 6 k-points) on 16 vCPUs (AMD EPYC), summing to 14 min.", "r²SCAN single point, 4 runs (84 atoms, 2 k-points): 18 to 20 s each on 4 vCPUs (AMD EPYC), summing to 75 s.", "r²SCAN DFPT permittivity and Born charges with their ground state (28 atoms, 24 k-points, further k-points of its own for the field's response): 16 s on 16 vCPUs (AMD EPYC).", "phono3py and FourPhonon, phonon Boltzmann transport with three-phonon scattering and randomly sampled four-phonon processes, after a fit of force constants to given forces (28 atoms, 175 three-phonon q-points): 4.2 min on 16 vCPUs (Intel Xeon).", "Together these used 5.0 vCPU-hours."]}}